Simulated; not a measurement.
{"formula": "Ti2VPd8", "space_group": "C2/m", "property": "plasma frequency and Fermi velocity", "method": {"name": "r²SCAN", "program": "The DFT code and BoltzTraP2 26.3.1", "known_error": "In our tests on 28 metals, its plasma frequencies missed the measured ones by 13% in the median and were mostly too high, most of all in the magnets Fe and FeSn, at 1.7 and 2.6 times the measured."}, "notes": ["BoltzTraP2 interpolated the bands from 7430 irreducible k-points. The sums over the Fermi surface are at 300 K, without spin–orbit coupling, averaged over magnetic domains. The plasma frequency is Drude's, unscreened. All electrons are taken to have one mean free path λ, which isn't calculated. Correlations that make electrons heavier are left out.", "These are the figures of the magnetic order that is given, and can change much with that order.", "The remaining notes are on the crystal's structure and ground state.", "r²SCAN can give a metal moments that are too large, or that the real one lacks, and can choose the wrong order."], "values": {"plasma_frequency_eV": 2.08, "rms_fermi_velocity_1e5_m_per_s": 2.08, "resistivity_times_mean_free_path_1e-16_ohm_m2": 25.8, "lowest_plasma_frequency_eV": 1.83, "highest_plasma_frequency_eV": 2.22, "resistivity_times_mean_free_path_along_best_axis_1e-16_ohm_m2": 21.7, "resistivity_times_mean_free_path_along_worst_axis_1e-16_ohm_m2": 32.3}, "structure": {"cell": {"a": 13.887, "b": 3.939, "c": 6.339, "beta": 108.66}, "sites": [["Ti", "4i", 0.2811, 0, 0.3377], ["V", "2a", 0, 0, 0], ["Pd", "4i", 0.1014, 0, 0.4523], ["Pd", "4i", 0.178, 0, 0.914], ["Pd", "4i", 0.3547, 0, 0.7998], ["Pd", "4i", 0.4584, 0, 0.2699]], "relaxed_in": "r²SCAN", "starting_structure": "a calculated one from the Alexandria database"}, "ground_state": {"method": "r²SCAN", "program": "dft", "energy_above_hull_meV_per_atom": 82, "magnetic_order": "antiferromagnetic"}, "notes_on_the_results": {"notes": ["The plasma frequency is 2.22 eV along b, 2.17 at 10° from the normal to the bc plane and 1.83 at 10° from c, with a root mean square of 2.08. On their own k-mesh, these sums have 0.57 states per eV and atom at the Fermi level.", "The resistivity times λ is 21.7 × 10⁻¹⁶ Ω m² along b, 25.7 at 10° from the normal to the bc plane and 32.3 at 10° from c, with a harmonic mean of 25.8."]}, "run_times": {"this_property": ["r²SCAN single point with band energies, 54 runs (22 atoms, 320 k-points, spin-polarised): from 1.9 min (bands at 257 k-points) to 8.9 min (bands at 246 k-points) on 16 vCPUs, summing to 3.7 h.", "BoltzTraP2, band interpolation and Boltzmann transport, 4 runs (22 atoms, 22 bands): from 5 s (122 irreducible k-points) to 28 s (2,466 irreducible k-points) on 4 vCPUs (Intel Xeon), summing to 46 s.", "BoltzTraP2, band interpolation and Boltzmann transport (22 atoms, 22 bands, 7,430 irreducible k-points): 2.0 min on 32 vCPUs (Intel Xeon).", "Together these used 60 vCPU-hours."]}}